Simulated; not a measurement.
{"formula": "C7H13InO2", "space_group": "P-1", "property": "orbital make-up of the electronic states", "method": {"name": "r²SCAN+rVV10, with Löwdin's projections of the states", "program": "our DFT code", "known_error": "In our tests on 61 crystals, our DFT code and VASP agreed within 0.05 eV on a centre and 1 point on a share nine times in ten, but another choice of orbitals often changes a share by 10 to 60% of itself, and typically moves a centre by 0.1 eV, or by 0.3 for an early metal's d and 0.7 for a metal's p."}, "notes": ["Our DFT code projects the states on free atoms' orbitals, made orthogonal by Löwdin's method, and our own script averages over energy, so counts and shares are approximate.", "A shell's centre is the mean energy of the middle 80% of its filled states, over all its element's atoms, and its marks are the means around their 10% and 90% points. Its count includes its share of the bonds, so a formally empty shell has one too.", "Energies are from the valence-band top, and states are counted down to −12 eV, or −17 for In 5s. A shell may have gaps between its marks, so its centre is a mean and needn't be a level. Weight in a distant band can pull a mark far out, and the centre too.", "The shares of the highest filled and the lowest empty state are means over any states that are degenerate with them. Those within 0.3 eV can differ, since a flatter band nearby can outweigh that state.", "The rest of the states lies in shells that aren't named, such as most elements' outer s, or in no orbital, as between the atoms.", "These states are calculated without spin–orbit coupling, which would split In 5p.", "The remaining notes are on the crystal's structure and ground state.", "In a crystal of molecules, the gap in r²SCAN+rVV10 was typically 35 to 45% narrower than by G₀W₀ in our tests."], "caution": "Some of these results are doubtful; see the notes after them.", "structure": {"cell": {"a": 7.619, "b": 8.083, "c": 8.383, "alpha": 101.21, "beta": 112.09, "gamma": 106.96}, "sites": [["In", "2i", -0.005, 0.2406, 0.0047], ["H", "2i", 0.0566, 0.8754, 0.3937], ["H", "2i", 0.184, 0.6815, 0.5982], ["H", "2i", 0.2055, 0.4155, 0.8459], ["H", "2i", 0.2943, 0.2437, 0.9031], ["H", "2i", 0.2789, 0.043, 0.5939], ["H", "2i", 0.3177, 0.3347, 0.627], ["H", "2i", 0.2999, 0.9363, 0.3993], ["H", "2i", 0.4056, 0.6413, 0.7221], ["H", "2i", 0.3494, 0.7809, 0.959], ["H", "2i", 0.3802, 0.458, 0.0743], ["H", "2i", 0.3881, 0.7658, 0.1766], ["H", "2i", 0.4117, 0.9794, 0.139], ["H", "2i", 0.4017, 0.7558, 0.5605], ["C", "2i", 0.1718, 0.1358, 0.3637], ["C", "2i", 0.2198, 0.4679, 0.4359], ["C", "2i", 0.2047, -0.0089, 0.4447], ["C", "2i", 0.2402, 0.3133, 0.4823], ["C", "2i", 0.2489, 0.3523, 0.9502], ["C", "2i", 0.3097, 0.6467, 0.5903], ["C", "2i", 0.3275, 0.8301, 0.0777], ["O", "2i", 0.0831, 0.0819, 0.1875], ["O", "2i", 0.1285, 0.4688, 0.2756]], "relaxed_in": "r²SCAN+rVV10", "starting_structure": "a measured one from the Crystallography Open Database"}, "values": {"filled_shells": {"In 5s": {"electrons_per_atom": 0.9, "centre_eV": -4.14, "lower_mark_eV": -10.1, "upper_mark_eV": -1.4}, "In 5p": {"electrons_per_atom": 1.0, "centre_eV": -3.76, "lower_mark_eV": -10.9, "upper_mark_eV": -0.6}, "H 1s": {"electrons_per_atom": 0.7, "centre_eV": -5.3, "lower_mark_eV": -11.0, "upper_mark_eV": -3.4}, "C 2p": {"electrons_per_atom": 3.0, "centre_eV": -4.29, "lower_mark_eV": -7.3, "upper_mark_eV": -0.8}, "O 2p": {"electrons_per_atom": 4.6, "centre_eV": -3.79, "lower_mark_eV": -7.6, "upper_mark_eV": -0.6}}, "shares_within_0.3_eV_of_the_valence_band_top_percent": {"C 2p": 63, "O 2p": 27, "In 5p": 3, "H 1s": 3, "the rest": 3}, "shares_within_0.3_eV_of_the_conduction_band_bottom_percent": {"C 2p": 61, "O 2p": 26, "H 1s": 9, "the rest": 4}, "shares_of_the_highest_filled_state_percent": {"C 2p": 63, "O 2p": 24, "In 5p": 5, "H 1s": 4, "the rest": 3}, "shares_of_the_lowest_empty_state_percent": {"C 2p": 60, "O 2p": 25, "H 1s": 10, "the rest": 4}}, "ground_state": {"method": "r²SCAN+rVV10", "program": "our DFT code", "energy_above_hull_meV_per_atom": 166, "magnetic_order": "none"}, "notes_on_the_results": {"notes": ["What a shell has below the lowest energy that is counted, as in the 2s bands of N, O and F, is left out, so its count can be short. That limit may run through a band here, so the marks and centres of In 5p and H 1s may depend on it.", "The remaining notes are on the crystal's structure and ground state.", "Its volume ends 10% smaller than in the measured structure from which it began. The calculation leaves out thermal and zero-point expansion."]}, "run_times": {"this_property": ["Our DFT code, r²SCAN+rVV10 single point with density of states (46 atoms, 4×4×4 k-mesh, 576-point k-mesh for the density of states): 2.2 min on 16 vCPUs (AMD EPYC)."]}}